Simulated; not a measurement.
{"property": "XPS core-level shifts at a defect", "host": "zinc-blende GaAs", "formula": "GaAs", "space_group": "F-43m", "defect": "Sn on a site of Ga next to a vacancy of Ga", "symbol": "Sn_Ga–v_Ga(-2)", "charge": -2, "series": ["Core-level shifts of Sn in zinc-blende GaAs", "Core-level shifts of the host's atoms around a guest on a site of Ga next to a vacancy of Ga in zinc-blende GaAs"], "method": "Every value is calculated by DFT, and not measured, in the plane-wave PAW program VASP 6.6.1. The cell has 216 sites, on a lattice from r²SCAN in our DFT code, with one mean-value k-point, a cutoff of 410 eV, a finer grid for the density than usual and the PAW files As_GW, Ga_GW and Sn_d. The start is the lowest state of this charge in an earlier search of many sites, shapes and spins, in r²SCAN and HSE06. Its relaxation is in the meta-GGA r²SCAN, as a closed shell. That state's bonds, charges and core levels are used to choose at most three atoms, within 5.5 Å of the defect. On that structure, r²SCAN, the screened hybrid HSE06 and the GGA PBEsol give each one's binding energy as the difference of two total energies (ΔSCF), without and with a whole core hole. Its electron leaves the cell, the valence electrons relax, and the atoms and the other core electrons are held. The hole has no spin, and there is no spin–orbit coupling. Such an energy holds a constant of the PAW file, so only its shift is given, from a reference in the same supercell. Our own code aligns each cell with the perfect one by its far atoms' core levels, and takes out the potential of a charged defect's images, as Kumagai and Oba's point charges (Phys. Rev. B 89, 195205) in the crystal's calculated static permittivity. Bader charges are from critic2, with the smooth valence density summed in the whole density's basins, so they can differ from all-electron ones. The warm-ups start from neutral atoms' density, which in a charged cell draws a harmless warning from VASP's mixer (BRMIX).", "definitions": "A positive shift is to a higher binding energy. It's that between two peaks of one sample, with one Fermi level, in the limit of few defects. A defect that moves the Fermi level also moves all the peaks together, which isn't counted. A charged defect's own potential is counted, with no screening by free carriers or by a nearby defect of the other sign. The initial-state part is from the Kohn–Sham core level in the ground state, and the screening part is the rest, which is negative where the electrons screen the hole better than at the reference. The final state is the one that an SCF with a closed shell reached, and there are no satellites, widths or intensities. Few atoms lie beside a dilute defect, so a shift doesn't show that its peak could be seen. A small v is a vacancy.", "lab_check": "This method missed its lab check, whose mark was a mean miss of 25%. On 36 shifts of a host's atom with one or two known bonds changed, r²SCAN's mean miss was 0.63 eV, or 56% of the measured shifts' mean size (59% in HSE06 and 52% in PBEsol). Of the 34 that were measured at 0.3 eV or more, it gave 33 the right sign and 1 almost no shift, but it gave the smaller shift of Si–H in silicon the wrong sign. All are lines of O, C, Si, Ge or As, so no metal's line was checked, and none was measured at a lone defect in a bulk crystal. They are of the same bond at a surface, at an interface or in a film, where its strain, screening and charge differ. Our shift was too large in 13 of the 14 where our defect was charged (mostly O–H), and too small in 15 of the 22 where it was neutral. On 6 shifts between two forms of a guest, mostly in heavily doped or implanted samples, r²SCAN's mean miss was 2.55 eV (89%), with every sign right. Most of that miss is from two shifts in SiO₂ between forms of opposite charge, which it made about 2.5 times too large.", "known_error": "In our tests in r²SCAN, a cell about twice as large moved 35 shifts at 16 charged defects by a mean 0.02 eV (1.5% of their mean size) and at most 0.08, and 12 shifts at 6 neutral ones by a mean 0.04 eV (6%) and at most 0.15, at a deep defect in silicon. A cutoff of 600 eV with harder PAW files for the light elements moved 20 shifts by a mean 0.01 eV (0.7%). Like atoms' core levels in the perfect cells differ by up to 0.04 eV, and mostly by under 0.01, so a shift of under 0.1 eV means little. Searching 61 defects again, with three times the random moves, found a lower state at 7 of their 183 stable charges (4%).", "notes": ["With one k-point, atoms that should be alike beside a deep defect in silicon can differ in their places and shifts, and the most shifted of them is the one given. This host's narrow gap probably gives it the same error.", "This PAW file for As freezes the shallow 3d shell that holds the hole, which can put its shifts off, above all beside O or F. "], "lines": [{"line": "Sn 3d", "atom": "Sn1", "which": "the defect's own Sn", "neighbours_in_r²SCAN": "4 As at 2.59 to 2.63 Å", "Bader_charge_in_r²SCAN_e": 0.77, "against": "the line of Sn_Ga(+1) in the same crystal", "shift_eV": {"r²SCAN": -0.85, "HSE06": -0.85, "PBEsol": -0.79}, "agreement_between_methods": "The three methods agree on the sign. They span 0.06 eV, or 7% of their mean size.", "parts_in_r²SCAN_eV": {"initial_state": -0.83, "screening": -0.02}, "alignment_and_images_included_in_r²SCAN_eV": -0.54, "reference_sites_in_r²SCAN": [{"neighbours": "4 As at 2.60 Å", "Bader_charge_e": 0.81}]}, {"line": "As 3d", "atom": "As2", "which": "the As whose bonds the defect changes most, or one of several such, which is on or near a site of its own, 2.1 Å from the nearest part of the defect", "neighbours_in_r²SCAN": "2 Ga at 2.45 Å and 1 Sn at 2.59 Å", "Bader_charge_in_r²SCAN_e": -0.45, "against": "the line of As in the perfect crystal", "shift_eV": {"r²SCAN": -0.72, "HSE06": -0.71, "PBEsol": -0.65}, "agreement_between_methods": "The three methods agree on the sign. They span 0.07 eV, or 10% of their mean size.", "parts_in_r²SCAN_eV": {"initial_state": -0.65, "screening": -0.07}, "alignment_and_images_included_in_r²SCAN_eV": -0.34, "reference_sites_in_r²SCAN": [{"neighbours": "4 Ga at 2.45 Å", "Bader_charge_e": -0.67}]}, {"line": "As 3d", "atom": "As4", "which": "of the As at and around the defect, the one with the largest initial-state shift, which is on or near a site of its own, 2.2 Å from the nearest part of the defect", "neighbours_in_r²SCAN": "3 Ga at 2.41 to 2.43 Å", "Bader_charge_in_r²SCAN_e": -0.52, "against": "the line of As in the perfect crystal", "shift_eV": {"r²SCAN": -1.12, "HSE06": -1.14, "PBEsol": -1.01}, "agreement_between_methods": "The three methods agree on the sign. They span 0.13 eV, or 12% of their mean size.", "parts_in_r²SCAN_eV": {"initial_state": -1.11, "screening": -0.01}, "alignment_and_images_included_in_r²SCAN_eV": -0.33, "reference_sites_in_r²SCAN": [{"neighbours": "4 Ga at 2.45 Å", "Bader_charge_e": -0.67}]}], "structure_in_r²SCAN": {"shape": "One Sn lies on a 4-fold site of Ga, with 4 As at 2.59 to 2.63 Å. A 4-fold site of Ga is empty, 3.88 Å from the Sn.", "largest_force_eV_per_Å": 0.03, "triplet_above_the_closed_shell_at_this_structure_and_k_point_eV": 1.35, "nearest_and_most_shifted_atoms": {"columns": "atom, x, y and z (Å from the defect's middle), Bader charge (e), and initial-state shift (eV; As 3d, Ga 2p and Sn 3d) from its own site in the perfect crystal, or for one of the defect's own atoms from its reference. The initial-state shifts of Ga are rough here, with the d shell frozen, which has moved them by up to 0.6 eV, or more than their size", "rows": ["Sn1 -1.371 1.371 -0.041 +0.77 -0.83", "As2 0.238 -0.237 -1.267 -0.45 -0.65", "As3 2.636 -0.104 1.299 -0.52 -1.11", "As4 0.102 -2.637 1.301 -0.52 -1.11", "As5 2.632 -2.632 -1.251 -0.53 -1.11", "As6 0.043 2.916 1.537 -0.68 -0.19", "As7 -2.916 -0.043 1.537 -0.68 -0.19", "As8 -2.944 2.944 -1.440 -0.68 -0.07", "Ga9 -1.384 -1.330 -2.746 +0.62 -0.51", "Ga10 1.330 1.384 -2.746 +0.62 -0.51", "Ga11 4.123 -4.123 -0.047 +0.64 -0.58", "Ga12 4.131 -1.285 2.800 +0.63 -0.61", "Ga13 1.285 -4.132 2.801 +0.63 -0.61", "Ga14 4.145 1.387 0.134 +0.63 -0.61", "Ga15 -1.388 -4.145 0.135 +0.63 -0.61", "Ga16 1.504 1.362 2.843 +0.63 -0.56", "Ga17 1.462 -4.144 -2.731 +0.63 -0.62", "Ga18 4.144 -1.462 -2.731 +0.63 -0.62"]}, "references": {"Sn_Ga(+1)": "One Sn lies on a 4-fold site of Ga, with 4 As at 2.60 Å."}, "primitive_cell_Å": ["2.8340 -2.8341 0.0000", "-2.8340 0.0000 -2.8340", "2.8340 2.8341 0.0000"], "supercell_matrix": [[3, 6, 3], [3, 0, 3], [3, 0, -3]], "nearest_image_Å": 17}, "run_times": ["r²SCAN relaxation in VASP, with core levels and a triplet's single point, 2 runs (215 to 216 atoms): 1,182 to 1,565 s each on 16 vCPUs (AMD EPYC).", "r²SCAN relaxation of the perfect cell in VASP, with core levels (216 atoms): 655 s on 16 vCPUs (AMD EPYC).", "r²SCAN single point in VASP, and its Bader charges in critic2, 3 runs (215 to 216 atoms): 933 to 1,137 s each on 16 vCPUs (AMD EPYC).", "r²SCAN single points without a core hole and with each, in VASP, from a semilocal warm-up, 3 runs (215 to 216 atoms): 1,392 to 2,732 s each on 16 vCPUs (AMD EPYC).", "HSE06 single point without a core hole, in VASP, from a semilocal warm-up, 3 runs (215 to 216 atoms): 1,531 to 2,159 s each on 16 vCPUs (AMD EPYC, Intel Xeon).", "HSE06 single point with a core hole, in VASP, from a semilocal warm-up, 5 runs (215 to 216 atoms): 1,646 to 3,473 s each on 16 vCPUs (AMD EPYC, Intel Xeon).", "PBEsol single points without a core hole and with each, in VASP, from a semilocal warm-up, 3 runs (215 to 216 atoms): 412 to 1,007 s each on 16 vCPUs (AMD EPYC, Intel Xeon).", "PBEsol single point without a core hole, in VASP, from a semilocal warm-up (216 atoms): 140 s on 16 vCPUs (Intel Xeon)."]}